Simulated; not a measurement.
{"fragment": "CCHN", "formula": "C2HN", "face": "CoSi₂(110)", "about": "Part of a network of reactions for the thermal atomic layer deposition of CoSi2 on itself. The slab was cut from the crystal at rev-vdW-DF2's lattice (a = 5.349 Å), and is 7.6 Å thick, with its lowest 60% of atoms held and Co and Si outermost. In rev-vdW-DF2 its surface energy is 16% above that of the lowest face that was tried, (111), at chemical potentials midway between those of the film's equilibria with its two neighbouring solids. In rev-vdW-DF2's tests of this slab with Cl, CO and an adatom, a finer k-mesh than the energies' moved an energy of adsorption by up to 0.03 eV (1.8%), a wider cell (where the site was the same) by 0.02 eV (1.3%), and more held layers by 0.03 eV (1.8%), where the percentages are of those energies' mean size.", "method": "Plane-wave PAW DFT. rev-vdW-DF2 made the structures and vibrations, from starts that learned potentials proposed, and r²SCAN+rVV10, optB88-vdW and RPBE are single points on those structures. optB88-vdW is close kin to rev-vdW-DF2, so their agreement shows little, and RPBE has no dispersion, so it binds large fragments too weakly. A star marks what is adsorbed. Each fragment is alone in its cell on a clean face, where a film that grows is crowded and rough. Energies are electronic, with no zero-point energy unless they say so. The slab is Co30Si60, with its lowest 54 atoms held, in a cell of 1.21 nm² by 22.5 Å, with a dipole correction. Its k-mesh is 2×2 shifted for structures and 3×3 shifted for energies, which are extrapolated from a Gaussian smearing of 0.2 eV. Each energy had a search for lower electronic states. rev-vdW-DF2's also tested for a magnet, and the other methods have spin only where it found one. Free molecules and solids were relaxed in rev-vdW-DF2 too, in cells and meshes of their own, and each method has one cutoff for them and the slab. Atoms count as bonded within 1.22 times the sum of their covalent radii plus 0.1 Å, and hollows of different stacking aren't told apart. Wavenumbers are with the slab held still, so by the reduced mass the stretch of a bond to one of its atoms is too low, by up to about half where that atom is much the lighter.", "search": "The learned potential PET-MAD relaxed 112 starts, which were made by docking it at random sites. It then tried 64 changes to the lowest. Another learned potential relaxed 144 more starts. DFT relaxed 4 of the proposed structures.", "known_errors": ["Against 9 binding energies of H, O and small molecules on Ru, Rh and Ir, derived from measurements, the mean absolute error was 0.33 eV (29% of the mean size) in rev-vdW-DF2, 0.49 (43%) in r²SCAN+rVV10, 0.33 (29%) in optB88-vdW and 0.29 (25%) in RPBE. In rev-vdW-DF2, all of them were too strong. RPBE's error is mostly that of NH₃ and two alkanes, which it binds too weakly or not at all. In rev-vdW-DF2, 7 differences between them of over 0.2 eV (0.61 on average) were 25% off, and 100% had the right sign. So rev-vdW-DF2 missed our pass mark (0.2 eV and 25%, with differences under 50% off and 85% right in sign). Trends between faces are barely tested. No measured case had a halogen, a precursor or a large ligand, or was on Mo or a compound.", "A random 75 early fragments were searched again, about three times as hard and from another seed. In rev-vdW-DF2 that found a state over 0.1 eV lower (3% of a mean formation energy) in 6 of them, by at most 0.8 eV. The larger ones among them had had about 50 to 65 starts on PET-MAD, where later ones have 112."], "first_starts_that_became_something_else_on_PET-MAD": {"cyclo[CCHN]*": 15, "CHCN*": 2, "CCN* + H*": 1}, "formation_energy_eV": {"reaction": "2 CH4(g) + NH3(g) → CCHN* + 5 H2(g)", "rev-vdW-DF2": 2.95, "r²SCAN+rVV10": 3.28, "optB88-vdW": 2.88, "RPBE": 3.99, "range": "1.11 eV, 34% of their mean size (0.40 eV without RPBE)", "signs": "agree"}, "in_rev-vdW-DF2": {"bonded": "C to 1 Co and 1 Si; N to 2 Si", "bonds_to_the_slab_Å": {"C1–Si(s)": [1.84], "C1–Co(s)": [1.89], "N4–Si(s)": [1.81, 1.83]}, "own_bonds_Å": {"C1–C2": 1.38, "C2–H3": 1.1, "C2–N4": 1.38}, "bader_charge_e": -2.25, "bader_charges_e": {"C1": -0.98, "C2": 0.39, "H3": 0.06, "N4": -1.72}, "work_function_eV": {"clean": 5.09, "with_it": 5.05}, "d_band_centre_of_the_bonded_atoms_when_clean_eV": -1.17, "largest_move_of_a_slab_atom_Å": 0.22, "wavenumbers_cm-1": "247 275 421 480 493 510 737 804 1121 1224 1376 2994", "poses_and_their_eV_above_it_on_the_structures_mesh": [["C to 1 Co and 1 Si; N to 2 Si", 0.0], ["C to 2 Si; N to 1 Co and 1 Si", 0.11], ["C to 1 Co and 1 Si; N to 1 Co and 1 Si", 0.5]], "structure_Å": "C1 0.00 0.00 1.13; C2 -0.77 -1.07 1.54; H3 -1.67 -0.96 2.16; N4 -0.46 -2.33 1.09; Co(s) 1.53 0.01 0.03; Si(s) -0.44 1.50 0.16; Si(s) -1.72 -3.06 -0.01; Si(s) 0.96 -2.20 -0.03"}, "run_times": ["a search for a fragment's poses with the learned potential PET-MAD (94 atoms): 458 s on 16 vCPUs (AMD EPYC).", "relaxations with a learned potential, and not DFT (94 atoms): 22 s on one shared H100.", "rev-vdW-DF2 relaxation of a slab, 5 runs (90 to 94 atoms): 25 to 136 s each on 16 vCPUs (AMD EPYC, Intel Xeon).", "rev-vdW-DF2 single point on a slab, with a search for lower electronic states, 3 runs (90 to 94 atoms): 28 to 240 s each on 16 vCPUs (AMD EPYC).", "r²SCAN+rVV10 single point on a slab, with a search for lower electronic states, 2 runs (90 to 94 atoms): 141 to 234 s each on 16 vCPUs (AMD EPYC, Intel Xeon).", "optB88-vdW single point on a slab, with a search for lower electronic states, 2 runs (90 to 94 atoms): 46 to 58 s each on 16 vCPUs (AMD EPYC, Intel Xeon).", "RPBE single point on a slab, with a search for lower electronic states, 2 runs (90 to 94 atoms): 38 to 50 s each on 16 vCPUs (AMD EPYC, Intel Xeon).", "rev-vdW-DF2 force constants of an adsorbate by finite differences in the DFT code (94 atoms): 434 s on 16 vCPUs (AMD EPYC)."]}